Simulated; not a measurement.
{"formula": "AmTc2O8", "space_group": "P-3m1", "property": "relaxed structure and formation energy", "method": {"name": "r²SCAN+rVV10", "program": "dft", "known_error": "On compounds of Pa to Cm in our tests, with or without rVV10, it missed over 50 measured formation enthalpies by 0.07 to 0.08 eV per atom and 147 volumes by 2.2% on average."}, "notes": ["DFT took every step of the relaxation. No distortion of lower symmetry was looked for, except any that an order of spins or orbitals brings, so the crystal may be unstable against one.", "The values with spin–orbit coupling rest on a further run, with no atom moved and the spins started along c. All the others leave it out. With Pa to Cm we haven't tested the coupling's effect on the formation energy against measurement, and it can differ much between functionals and between programs.", "The hull is built from a list of measured and predicted phases of these elements, in the same method. Most of those were relaxed by a learned potential and then loosely by DFT, which in a few left the potential's cell as it was.", "In our tests the cohesive energies of 22 transition metals missed by 0.4 eV per atom on average, and a compound carries its elements' errors in proportion.", "In our tests the cohesive energies of Th to Cm missed by up to 1 eV per atom.", "The density takes Tc's mass number as 98.", "The density takes Am's mass number as 243.", "A label such as O1 counts that element's sites, in the structure's order.", "Nearly all the compounds of Am from which the hull is built are copies of like elements' compounds, so a missing competing phase is likelier than usual.", "A partly filled 5f shell has several states in r²SCAN, and a calculation can end in one that is up to 0.1 eV per atom above the lowest, with another gap and another ranking of the magnetic orders. In our tests against measurement, r²SCAN bound trivalent americium too weakly, by about 0.8 eV for each Am atom, and tetravalent by 0.4. So it can make americium divalent where it really isn't.", "The moments on americium are the spins alone, without the orbital moment. In trivalent americium, the usual kind, the orbital moment cancels the spin, so americium may really have no moment.", "Without a U, r²SCAN+rVV10 can turn an insulating oxide or halide with moments into a metal.", "r²SCAN+rVV10 can give a metal moments that are too large, or that the real one lacks, and can choose the wrong order."], "caution": "Some of these results are doubtful; see the notes after them.", "values": {"formation_energy_eV_per_atom": -1.926, "energy_above_hull_meV_per_atom": 16, "cohesive_energy_eV_per_atom": 5.45, "band_gap_eV": 0.0, "states_at_fermi_level_per_eV_per_atom": null, "unenhanced_sommerfeld_coefficient_mJ_per_K2_per_mol_of_atoms": null, "density_g_per_cm3": 5.56, "volume_Å3_per_atom": 15.38, "magnetic_order": "ferromagnetic", "kind_of_order_is_decided_in_this_method": true, "net_moment_μB_per_formula_unit": 7.0, "formation_energy_with_spin_orbit_eV_per_atom": -1.934, "band_gap_with_spin_orbit_eV": 0.0, "states_at_fermi_level_with_spin_orbit_per_eV_per_atom": null, "dimensions_of_bonding": 2, "is_polar": false, "nearest_neighbours_Å": {"Tc–O": 1.7, "Am–O": 2.34}, "neighbours": {"Am": "6 O at 2.34 Å [AmO₆ octahedron, angles 85 to 95°]", "Tc": "4 O (1 at 1.70 and 3 at 1.74 Å) [TcO₄ tetrahedron]", "O1": "1 Tc at 1.70 Å", "O2": "1 Tc at 1.74 Å and 1 Am at 2.34 Å"}, "shortest_distances_of_other_pairs_Å": {"Tc–Tc": 3.89}, "lowest_mixture_of_other_formulas": [{"formula": "Tc18O49", "space_group": "P2/m", "share_of_atoms": 0.435, "formation_energy_eV_per_atom": -1.538, "structure_is_by_analogy": true}, {"formula": "Tc2O7", "space_group": "Pbca", "share_of_atoms": 0.292, "formation_energy_eV_per_atom": -1.387, "structure_is_from": "the Materials Project"}, {"formula": "AmO2", "space_group": "Fm-3m", "share_of_atoms": 0.273, "formation_energy_eV_per_atom": -3.181}], "energy_above_that_mixture_meV_per_atom": 16}, "structure": {"cell": {"a": 6.319, "c": 4.891}, "sites": [["Am", "1a", 0, 0, 0], ["Tc", "2d", "1/3", "2/3", 0.3619], ["O", "2d", "1/3", "2/3", 0.7086], ["O", "6i", 0.1818, 0.8182, 0.2535]], "relaxed_in": "r²SCAN+rVV10", "before_relaxation": {"source": "a guess, made by putting other elements into another crystal's structure, with its cell estimated from like compounds, by learned potentials and a fit to DFT's volumes", "space_group": "P-3", "cell": {"a": 6.386, "c": 5.121}, "sites": [["Am", "1a", 0, 0, 0], ["Tc", "2d", "1/3", "2/3", 0.328], ["O", "2d", "1/3", "2/3", 0.6526], ["O", "6g", 0.1742, 0.365, 0.224]]}}, "notes_on_the_results": {"notes": ["The crystal's relaxation began in space group P-3 with 11 atoms in the primitive cell, and ended within 0.03 Å of the higher symmetry of space group P-3m1.", "Through its 6 O, Am shares corners with 6 Tc. Through its 4 O, Tc shares corners with 3 Am.", "The strongest bonds, judged by their lengths, form layers, and the shortest contact between those is O–O at 3.13 Å.", "The formation energy is relative to double hcp Am (antiferromagnetic in r²SCAN+rVV10, unlike the real metal), hcp Tc and O₂ molecules.", "Technetium and americium have no stable isotopes, so this crystal is radioactive.", "It has no gap, as the valence and conduction bands overlap, by at least 0.29 eV. r²SCAN puts the filled 5f levels of americium too high and the empty ones too low, which can close a gap, and then makes its magnetic order unreliable.", "With spin–orbit coupling it has no gap, as the valence and conduction bands, of both spins together, overlap by at least 0.38 eV. Without it there is none, as they overlap by at least 0.29 eV. The two overlaps come from different k-points, so a change in them needn't all be the coupling's.", "No value is given for the states at the Fermi level or the Sommerfeld coefficient, since the states vary too steeply with energy there for an average to describe them."]}, "run_times": {"relaxation_and_ground_state": ["r²SCAN+rVV10 single point, 2 runs (11 atoms, spin-polarised): 29 s (80 k-points, light settings) and 86 s (48 k-points) on 4 vCPUs (Intel Xeon).", "r²SCAN+rVV10 single point, 14 runs (spin-polarised, light settings): from 7 s (11 atoms, 144 k-points) to 51 s (22 atoms, 72 k-points) on 16 vCPUs, summing to 5.3 min.", "r²SCAN+rVV10 relaxation, 6 runs (spin-polarised): from 61 s (11 atoms, 588 k-points, 2 steps) to 6.0 min (11 atoms, 240 k-points, 13 steps) on 16 vCPUs (Intel Xeon), summing to 18 min.", "r²SCAN+rVV10 single point with band energies, 3 runs (11 atoms, 588 k-points, spin-polarised): from 34 s (bands at 15 k-points) to 42 s (bands at 10 k-points) on 16 vCPUs, summing to 1.9 min.", "r²SCAN+rVV10 single point with density of states (11 atoms, 150 k-points, 1,200-point k-mesh for the density of states, spin-polarised): 32 s on 16 vCPUs (Intel Xeon).", "r²SCAN+rVV10+SOC single point with density of states (11 atoms, 150 k-points, 1,200-point k-mesh for the density of states): 5.0 min on 16 vCPUs (Intel Xeon).", "r²SCAN+rVV10+SOC single point with band energies (11 atoms, 150 k-points, bands at 11 k-points): 3.0 min on 16 vCPUs (Intel Xeon).", "Together these used 9.1 vCPU-hours."]}}